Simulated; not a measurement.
{"formula": "ScGa2Sn", "space_group": "P4/mmm", "property": "optical response and colour of a metal", "method": {"name": "r²SCAN", "program": "dft", "known_error": "In our tests on 21 metals, its reflectance near 633 nm missed the measured one by 4 percentage points in the median, but by 19 to 28 in copper, TiN and AuAl₂, and in an earlier test by 38 in VN."}, "notes": ["The spectrum is that of independent particles, without local fields or spin–orbit coupling. The free electrons' damping isn't calculated, but taken as 0.1 eV. The transitions between bands are smeared by 0.1 eV, and their lifetimes, which would smooth peaks and dips, are left out.", "A reflectance is a flat surface's at normal incidence, and the colour is that of its mirror reflection in daylight. They and ε are means over polarisations. The film is free-standing and has that mean ε, and the sunlight is AM1.5G. The sphere is far smaller than the wavelength, and a value for a range is a mean over photon energy.", "The lowest plasmon is taken as the first energy at which ε₁ rises through zero with an ε₂ under 2, or under 5 if that zero is sharp. The strongest peak of energy loss can lie far higher. Over 8 eV ε₁ often grazes zero, so the plasmon can be many eV wide, and another zero could have counted. Its energy hasn't been tested against measurement.", "The remaining notes are on the crystal's structure and ground state.", "r²SCAN puts grey tin, the reference for Sn, about 0.1 eV per atom too far below white tin, the metal (against the real difference in Mehl et al., arXiv:2010.07168). So a metal's formation energy can be about 0.1 eV too high for each Sn atom, as our fit to measured intermetallics also finds, with a wide scatter. That changes its energy above the hull only where elemental Sn is a competing phase."], "structure": {"cell": {"a": 4.332, "c": 4.149}, "sites": [["Sc", "1a", 0, 0, 0], ["Ga", "2e", 0, 0.5, 0.5], ["Sn", "1c", 0.5, 0.5, 0]], "relaxed_in": "r²SCAN", "starting_structure": "a calculated one from the Alexandria database"}, "values": {"unscreened_plasma_energy_of_free_electrons_eV": 7.3, "least_unscreened_plasma_energy_over_polarisations_eV": 7.24, "polarisation_of_plasmon_and_onset": "none, as they are those of the mean ε", "lowest_plasmon_eV": 14.3, "interband_onset_eV": null, "reflectance_percent": {"450 nm": 63, "550 nm": 71, "633 nm": 70, "650 nm": 70}, "permittivity_at_633_nm": {"ε1": -16, "ε2": 31}, "interband_ε2": {"0.5 eV": 90, "0.75 eV": 49, "1 eV": 37, "1.25 eV": 31, "1.5 eV": 29, "2 eV": 29, "3 eV": 15, "5 eV": 7.9}, "plasmonic_quality_−ε1/ε2_at_633_nm": 0.5, "colour_CIELAB": {"L*": 87, "a*": -2, "b*": 6, "C*": 6}, "sunlight_absorbed_by_an_opaque_piece_percent": 27, "daylight_through_a_10_nm_film_percent": 16, "width_of_hyperbolic_range_eV": 0.0, "absorption_of_a_small_sphere_in_water_um2_per_um3": {"400 to 700 nm": 12, "700 to 1350 nm": 3.4}, "mean_interband_ε2_from_800_to_2500_nm": 43}, "ground_state": {"method": "r²SCAN", "program": "dft", "energy_above_hull_meV_per_atom": 92, "magnetic_order": "none"}, "notes_on_the_results": {"notes": ["The free electrons' plasma energy is 7.30 eV (7.3 across c and 7.2 along c). With the transitions between bands, the lowest plasmon lies at 14.30 eV, where the mean ε₁ rises through zero and ε₂, with the free electrons' part, is 0.12.", "The mean ε₂ of the transitions between bands is already over 1 at 0.3 eV, the lowest energy that is looked at, so no onset is given. A clear window, in which it stays under 1 just above the plasmon, is looked for only where the plasmon lies under 5 eV.", "At 633 nm, depending on the polarisation, it reflects 72% across c and 68% along c, a contrast of 4 points.", "The absorption of a small sphere of it in water has no strong, clear peak between 0.5 and 5 eV, but rises to 53 μm² per μm³ by 5 eV. The sphere's plasmon needs ε₁ near −3.5 and a small ε₂."]}, "run_times": {"this_property": ["r²SCAN single point with independent-particle optics (4 atoms, 700 k-points, 175-point k-mesh for the optics, 56 bands, k·p interpolation between the k-points): 28 s on 4 vCPUs (AMD EPYC)."]}}